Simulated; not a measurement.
{"material": "amorphous P₀.₈Sc₀.₂O₂.₃ on GaN", "family": "amorphous insulators on GaN and silicon carbide", "design": {"channel": "GaN", "host": "P", "guest": "Sc", "share": 0.2, "nitrogen": 0}, "what": "one cell of amorphous P₀.₈Sc₀.₂O₂.₃", "formula": "Sc7O78P27", "method": "Quenched from the melt with the learned potential PET-MAD, which also gave the vibrations, and relaxed with its cell in r²SCAN (our DFT code). The gap with vibrations is from one snapshot, so its difference from the gap at rest is noisy. A gap is at Γ. It passes over one filled level for every 20 anions, and up to as many empty ones that are spread over fewer than ten atoms. The optical permittivity is from r²SCAN in VASP.", "check_against_measurements": {"summary": "Barriers for holes were compared with 18 photoemission values from three groups, mostly of simple oxides on GaN. A change of insulator within one group's values was 0.63 eV off, against 1.03 eV for predicting no change, but among the metal oxides alone it was hardly better than predicting no change. Barriers for electrons failed the same check (1.6 eV off, no better than no change), and oxynitrides, the interface's own dipole and the other properties are unchecked.", "properties": {"barrier for holes": {"bar": "missed, with an error in a change of 0.63 eV, where 0.5 was allowed and predicting no change gives 1.03", "least_change_taken_as_resolved": "0.65 eV"}}, "failed": {"barrier for electrons": "an error in a change of 1.63 eV, against a bar of 0.50 and 1.60 for predicting no change"}}, "known_limit": "Against 12 measured cases on GaN and SiC, ten of this method's conduction edges were within about 0.8 eV, as often high as low. MgO's was about 3 eV too low, and that of an oxide of Al and Ti 1.5 eV too high. So a change in the barrier for electrons between insulators was no better than predicting none.", "caveats": ["By our own rule, a cell is partly crystallised if its cations' strongest Bragg peak is over half a perfect crystal's. Glassy ones have 0.15 to 0.4 of it, and some lie between.", "The hybrid's gaps of these glasses can miss those of real films by about 2 eV either way. Silica's is 9.9 eV against a measured 8.9 (Afanas'ev and Stesmans, 2000), and MgO's barriers on GaN are 2.3 eV for holes and 0.1 for electrons, against a measured 1.2 and 2.8 (Supardan and colleagues, 2019)."], "quench_ps": 15.3, "partly_crystallised": false, "density_g_cm3": 2.446, "optical_permittivity_zz": 2.392, "gap_ev": {"r2scan": 5.026, "hse06": 6.538, "dielectric_dependent_pbe0": 9.304, "dielectric_dependent_pbe0_with_vibrations": 8.554}, "cations": {"P": {"anions_around": 4.0, "median_bond_angstrom": 1.557}, "Sc": {"anions_around": 5.714, "median_bond_angstrom": 2.085}}, "largest_force_left_ev_angstrom": 0.048, "structure_from_learned_potential": {"lattice_angstrom": [[11.821, 0.0, 0.0], [0.0, 11.821, 0.0], [0.0, 0.0, 11.821]], "sites_fractional": [["O", 0.8803, 0.2959, 0.9132], ["O", 0.4525, 0.6481, 0.3864], ["O", 0.677, 0.3521, 0.9711], ["P", 0.9475, 0.8591, 0.6163], ["O", 0.3202, 0.4683, 0.1799], ["O", 0.3, 0.0486, 0.7268], ["P", 0.2885, 0.5907, 0.1548], ["O", 0.4678, 0.4908, 0.5362], ["O", 0.4551, 0.9451, 0.2878], ["O", 0.3778, 0.6724, 0.1288], ["O", 0.3423, 0.488, 0.9389], ["O", 0.0007, 0.1635, 0.7482], ["O", 0.7846, 0.011, 0.8661], ["O", 0.284, 0.7602, 0.7764], ["O", 0.5068, 0.4869, 0.7971], ["Sc", 0.3647, 0.3088, 0.2182], ["P", 0.2573, 0.0233, 0.5975], ["O", 0.729, 0.9508, 0.0649], ["O", 0.2926, 0.5076, 0.4207], ["Sc", 0.4639, 0.3754, 0.6666], ["O", 0.0875, 0.9963, 0.1385], ["P", 0.7959, 0.0343, 0.9851], ["P", 0.3962, 0.5804, 0.4798], ["P", 0.1291, 0.9362, 0.2478], ["O", 0.6807, 0.5245, 0.4894], ["O", 0.2592, 0.9389, 0.2371], ["O", 0.2535, 0.3114, 0.3458], ["O", 0.4776, 0.2657, 0.5334], ["P", 0.117, 0.7013, 0.3187], ["O", 0.8387, 0.9298, 0.2543], ["O", 0.56, 0.149, 0.3811], ["O", 0.8636, 0.6324, 0.4931], ["P", 0.7295, 0.7738, 0.7182], ["O", 0.6489, 0.8288, 0.2195], ["O", 0.3046, 0.4351, 0.7047], ["O", 0.8434, 0.3969, 0.5201], ["Sc", 0.0718, 0.2732, 0.8676], ["O", 0.0322, 0.7669, 0.6219], ["P", 0.2098, 0.4035, 0.4225], ["O", 0.6625, 0.4545, 0.157], ["O", 0.6397, 0.9537, 0.423], ["P", 0.7241, 0.9275, 0.1993], ["O", 0.543, 0.5194, 0.9992], ["O", 0.6616, 0.0445, 0.2335], ["O", 0.0996, 0.3741, 0.7308], ["Sc", 0.542, 0.807, 0.371], ["P", 0.8038, 0.459, 0.1578], ["P", 0.3454, 0.9664, 0.9656], ["P", 0.1843, 0.4383, 0.6595], ["O", 0.2012, 0.3563, 0.5454], ["O", 0.4908, 0.7879, 0.7281], ["O", 0.9488, 0.1195, 0.5392], ["Sc", 0.9401, 0.5057, 0.4086], ["O", 0.2245, 0.1984, 0.853], ["P", 0.53, 0.8888, 0.6383], ["P", 0.3316, 0.149, 0.8064], ["O", 0.499, 0.3296, 0.0895], ["O", 0.6981, 0.7504, 0.8341], ["O", 0.093, 0.4405, 0.3868], ["O", 0.9525, 0.1326, 0.2277], ["O", 0.4203, 0.8715, 0.9055], ["O", 0.4449, 0.6694, 0.8921], ["O", 0.1515, 0.398, 0.9644], ["O", 0.0585, 0.188, 0.0435], ["P", 0.6608, 0.0643, 0.3681], ["P", 0.0166, 0.0943, 0.6439], ["O", 0.0843, 0.9861, 0.3534], ["O", 0.9182, 0.0332, 0.0352], ["O", 0.2265, 0.9003, 0.6008], ["O", 0.7175, 0.6627, 0.6411], ["O", 0.2245, 0.9472, 0.9649], ["O", 0.9931, 0.9667, 0.6827], ["O", 0.1641, 0.7406, 0.4279], ["P", 0.3754, 0.0033, 0.2116], ["O", 0.4869, 0.335, 0.3273], ["Sc", 0.916, 0.032, 0.3906], ["O", 0.0989, 0.8091, 0.2328], ["O", 0.6575, 0.3769, 0.6429], ["O", 0.4862, 0.8426, 0.5286], ["O", 0.3286, 0.0698, 0.5085], ["O", 0.6791, 0.7258, 0.4372], ["O", 0.9027, 0.8952, 0.503], ["O", 0.507, 0.0015, 0.6807], ["P", 0.0035, 0.1021, 0.1167], ["O", 0.1428, 0.098, 0.6036], ["O", 0.3593, 0.129, 0.2099], ["P", 0.5398, 0.2736, 0.4252], ["O", 0.7483, 0.1595, 0.0208], ["P", 0.2, 0.5132, 0.9422], ["O", 0.1661, 0.5809, 0.8456], ["O", 0.3905, 0.0796, 0.9106], ["O", 0.4064, 0.9658, 0.0849], ["O", 0.8464, 0.5347, 0.0712], ["O", 0.6628, 0.3247, 0.4371], ["P", 0.5894, 0.4094, 0.0576], ["P", 0.3995, 0.7732, 0.8185], ["Sc", 0.1975, 0.7263, 0.6117], ["P", 0.7917, 0.2836, 0.9988], ["O", 0.7698, 0.1212, 0.3991], ["P", 0.7175, 0.4015, 0.5351], ["O", 0.0072, 0.6396, 0.3158], ["O", 0.2094, 0.6316, 0.2547], ["O", 0.3429, 0.6564, 0.567], ["O", 0.4178, 0.2306, 0.7643], ["O", 0.6633, 0.8643, 0.6472], ["O", 0.8344, 0.4615, 0.2802], ["P", 0.7383, 0.6427, 0.5096], ["O", 0.8528, 0.8178, 0.7018], ["O", 0.1424, 0.5502, 0.6138], ["P", 0.4545, 0.5383, 0.8976], ["O", 0.8217, 0.3253, 0.121], ["O", 0.1953, 0.5842, 0.0559]]}, "structure_after_r2scan": {"lattice_angstrom": [[12.069, -0.227, -0.128], [-0.227, 11.619, 0.217], [-0.128, 0.217, 11.624]], "sites_fractional": [["O", 0.8772, 0.312, 0.9056], ["O", 0.4462, 0.6532, 0.3835], ["O", 0.6787, 0.3549, 0.9732], ["P", 0.9521, 0.8482, 0.6121], ["O", 0.3302, 0.4826, 0.1757], ["O", 0.3125, 0.0478, 0.7214], ["P", 0.2831, 0.601, 0.1529], ["O", 0.462, 0.4868, 0.53], ["O", 0.446, 0.949, 0.3042], ["O", 0.3559, 0.7042, 0.15], ["O", 0.3502, 0.4758, 0.9362], ["O", 0.9978, 0.155, 0.7458], ["O", 0.7792, 0.0247, 0.8607], ["O", 0.2996, 0.7699, 0.7674], ["O", 0.5071, 0.4978, 0.7911], ["Sc", 0.3661, 0.3166, 0.2186], ["P", 0.256, 0.0288, 0.5934], ["O", 0.7156, 0.9568, 0.0598], ["O", 0.2868, 0.5089, 0.4136], ["Sc", 0.4639, 0.3745, 0.6674], ["O", 0.0874, 0.9999, 0.1352], ["P", 0.7917, 0.0397, 0.9827], ["P", 0.3907, 0.5793, 0.477], ["P", 0.1243, 0.934, 0.2481], ["O", 0.6776, 0.5224, 0.4876], ["O", 0.251, 0.9512, 0.2534], ["O", 0.2441, 0.3148, 0.3335], ["O", 0.4809, 0.256, 0.542], ["P", 0.1186, 0.6951, 0.313], ["O", 0.8212, 0.9306, 0.2533], ["O", 0.5617, 0.1487, 0.382], ["O", 0.8583, 0.6334, 0.4967], ["P", 0.7392, 0.7641, 0.7229], ["O", 0.6281, 0.8335, 0.2158], ["O", 0.3042, 0.4305, 0.6978], ["O", 0.8366, 0.3975, 0.5369], ["Sc", 0.0714, 0.268, 0.8623], ["O", 0.0379, 0.7604, 0.6101], ["P", 0.2025, 0.4012, 0.4142], ["O", 0.6684, 0.4498, 0.1627], ["O", 0.6428, 0.9549, 0.4252], ["P", 0.7085, 0.9318, 0.1965], ["O", 0.5483, 0.5181, 0.9994], ["O", 0.6531, 0.0505, 0.2296], ["O", 0.1006, 0.3692, 0.7234], ["Sc", 0.5383, 0.8086, 0.3751], ["P", 0.8069, 0.4676, 0.1657], ["P", 0.3387, 0.9587, 0.9756], ["P", 0.1867, 0.4332, 0.6505], ["O", 0.2005, 0.3485, 0.5395], ["O", 0.5093, 0.8008, 0.7511], ["O", 0.9583, 0.1152, 0.5313], ["Sc", 0.941, 0.5045, 0.4242], ["O", 0.2184, 0.1886, 0.8443], ["P", 0.5487, 0.8922, 0.6454], ["P", 0.328, 0.1471, 0.8086], ["O", 0.5036, 0.3248, 0.0939], ["O", 0.7145, 0.7332, 0.8414], ["O", 0.0857, 0.4352, 0.3842], ["O", 0.9529, 0.1294, 0.2235], ["O", 0.4192, 0.8711, 0.921], ["O", 0.4418, 0.6686, 0.9019], ["O", 0.1571, 0.3958, 0.9588], ["O", 0.0472, 0.1873, 0.0319], ["P", 0.6615, 0.0687, 0.3662], ["P", 0.0205, 0.0887, 0.6419], ["O", 0.0695, 0.9708, 0.352], ["O", 0.9105, 0.0224, 0.0374], ["O", 0.2244, 0.9029, 0.5933], ["O", 0.7113, 0.66, 0.6399], ["O", 0.2213, 0.9292, 0.9682], ["O", 0.9999, 0.9563, 0.6796], ["O", 0.1845, 0.7344, 0.4145], ["P", 0.3693, 0.0078, 0.2235], ["O", 0.4841, 0.3365, 0.3346], ["Sc", 0.9095, 0.0295, 0.3848], ["O", 0.1035, 0.8047, 0.2223], ["O", 0.6511, 0.3779, 0.6523], ["O", 0.5011, 0.8324, 0.5424], ["O", 0.3177, 0.0835, 0.4988], ["O", 0.6798, 0.7277, 0.4305], ["O", 0.8974, 0.8889, 0.5018], ["O", 0.5287, 0.0107, 0.6706], ["P", 0.9983, 0.0976, 0.1117], ["O", 0.1465, 0.1008, 0.6137], ["O", 0.3613, 0.136, 0.213], ["P", 0.5394, 0.2696, 0.4317], ["O", 0.7597, 0.1658, 0.0258], ["P", 0.2141, 0.5098, 0.9299], ["O", 0.1878, 0.5765, 0.825], ["O", 0.3803, 0.0777, 0.9189], ["O", 0.395, 0.9643, 0.0986], ["O", 0.8424, 0.5594, 0.0856], ["O", 0.6615, 0.3212, 0.4459], ["P", 0.5949, 0.4066, 0.0612], ["P", 0.4076, 0.7792, 0.8256], ["Sc", 0.2034, 0.7244, 0.6053], ["P", 0.7964, 0.2951, 0.997], ["O", 0.7712, 0.1278, 0.3916], ["P", 0.713, 0.4008, 0.5442], ["O", 0.0049, 0.6449, 0.3315], ["O", 0.18, 0.61, 0.2365], ["O", 0.3437, 0.6515, 0.568], ["O", 0.4153, 0.2358, 0.7762], ["O", 0.6792, 0.8673, 0.6599], ["O", 0.8378, 0.459, 0.2908], ["P", 0.7358, 0.6433, 0.5073], ["O", 0.8644, 0.7978, 0.7023], ["O", 0.1433, 0.5448, 0.5981], ["P", 0.4589, 0.5369, 0.897], ["O", 0.8323, 0.3394, 0.1182], ["O", 0.2117, 0.5909, 0.0355]]}, "run_times": ["r²SCAN and HSE06 on the channel's crystal in our DFT code (4 atoms): 11 s on 16 vCPUs (Intel Xeon).", "melt, quench and vibrations of the glass with PET-MAD, 6 runs (112 atoms): 2,142 to 3,061 s each on 4 vCPUs (AMD EPYC).", "r²SCAN relaxation of the glass in our DFT code, 5 runs (112 atoms): 196 to 743 s each on 16 vCPUs (AMD EPYC, Intel Xeon).", "levels of the glass in our DFT code, once with HSE06 and twice with dielectric-dependent PBE0, 5 runs (112 atoms): 290 to 446 s each on 16 vCPUs (AMD EPYC, Intel Xeon).", "r²SCAN relaxation of the glass in our DFT code, with no result: 1,686 s on 16 vCPUs (Intel Xeon).", "melt and quench of the insulator on the channel with PET-MAD, 10 runs (289 atoms): 898 to 2,564 s each on 16 vCPUs (AMD EPYC, Intel Xeon).", "r²SCAN relaxation of the stack in our DFT code, 10 runs (379 atoms): 426 to 1,773 s each on 16 vCPUs (AMD EPYC, Intel Xeon)."]}